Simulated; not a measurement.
{"formula": "BaLa2ZnS5", "space_group": "I4/mcm", "property": "point defect", "of": {"defect": "interstitial H"}, "method": {"name": "r²SCAN supercell at one k-point, searched from several starting structures in PBEsol, corrected for its size, and set against HSE06's band edges", "program": "VASP 6.6.1, with our DFT code for the band edges and the permittivity, and pydefect 0.10.1 for the correction", "known_error": "Hydrogen's levels were 0.07 eV from measured ones on average in eight semiconductors; formation energies were 0.5 eV off for Schottky and Frenkel pairs, nearly all in halides, and a like calculation of neutral oxygen vacancies was 0.8 eV off."}, "notes": ["Charges from +1 to −1 were calculated, in a supercell of 72 atoms whose images lie 11.3 Å apart. There, at one mean-value k-point, away from Γ, VASP relaxed twelve defect structures with PBEsol, and then, with r²SCAN, the best at each charge that the defect held. A relaxation stops, often at its first step in the second functional, once it is predicted to gain under 4 meV more in the first or 8 meV in the second, and that gain is counted. One that runs out of steps may have up to 50 meV left. The size correction (after Kumagai and Oba) uses a static permittivity of 20 to 22 by axis.", "Only its likeliest places were calculated, so a lower one may have been missed. Only the nearest neighbours are listed, so longer bonds may be left out.", "The remaining notes are on the crystal's structure and ground state.", "The gap in r²SCAN is typically 20 to 30% too narrow, by our tests."], "caution": "Some of these results are doubtful; see the notes after them.", "structure": {"cell": {"a": 8.009, "c": 13.671}, "sites": [["Ba", "4a", 0, 0, 0.25], ["La", "8h", 0.1632, 0.6632, 0], ["Zn", "4b", 0, 0.5, 0.25], ["S", "4c", 0, 0, 0], ["S", "16l", 0.1495, 0.6495, 0.3633]], "relaxed_in": "r²SCAN", "starting_structure": "a measured one from the Crystallography Open Database"}, "values": {"host_band_gap_eV": 2.33, "stable_charges": [1, -1], "transition_levels": [{"charges": "+1/-1", "above_valence_band_eV": 1.92, "below_conduction_band_eV": 0.41}], "formation_energy_with_fermi_level_at_valence_band_top_eV": {"+1": -0.06, "-1": 3.79}, "formation_energy_with_fermi_level_in_mid_gap_eV": 1.11, "growth_for_these_energies": {"favours_the_defect": "most", "chemical_potentials_from_elements_at_0_K_eV": {"H": -0.71}, "in_equilibrium_with": ["H₂ gas at 1000 K and 1 bar"]}}, "ground_state": {"method": "r²SCAN", "program": "our DFT code", "energy_above_hull_meV_per_atom": 0, "magnetic_order": "none"}, "notes_on_the_results": {"notes": ["Aligned by the mean electrostatic potential, HSE06's valence-band top lies 0.36 eV below r²SCAN's, and its conduction-band bottom 0.13 eV above r²SCAN's, whose gap is 1.84 eV with the supercell's settings. Unless it is said below, a deep level stays put while those edges move, so its depth changes by that edge's shift.", "The level (+1/−1) takes more than one electron at once (negative U), and there the charge 0 lies 0.39 eV higher by a hydrogen-like estimate.", "At a charge of +1, it has 1 S at 1.35 Å. At a charge of −1, it has 1 Zn at 1.76 Å and 1 La at 2.16 Å.", "Much of the conduction-band bottom lies on La, whose 4f levels r²SCAN misplaces, so the defect's levels are less sure than usual.", "H₂ is taken as no richer than at 1000 K and 1 bar, and all else is at 0 K. Steam and hydrogen's other gaseous compounds are counted only as solids at 0 K, so in a crystal that hydrogen reduces easily the true formation energy is higher. With the Fermi level less than 0.06 eV above the valence-band top its energy is below zero, so it would form until it had pushed the Fermi level back."]}, "run_times": {"this_property": ["Our DFT code, r²SCAN single point (18 atoms, 3×3×3 k-mesh): 11 s on 4 vCPUs (AMD EPYC).", "Our DFT code, HSE06 single point with band energies (18 atoms, 3×3×3 k-mesh, bands at 1 k-point): 1.8 min on 16 vCPUs (AMD EPYC).", "Our DFT code, r²SCAN single point with band energies (18 atoms, 75 k-points, bands at 4 k-points): 19 s on 4 vCPUs (AMD EPYC).", "Our DFT code, r²SCAN DFPT Γ-point phonons, permittivity and Born charges with their ground state (18 atoms, 32 k-points, further k-points of its own for the field's response): 43 s on 16 vCPUs (AMD EPYC).", "pydefect, finite-size charge corrections, 13 runs: 2 to 4 s each on 4 vCPUs, summing to 40 s.", "Its runs, timed or not, include those on the perfect crystal, and any on an element, but not those behind its hull of competing phases."]}}